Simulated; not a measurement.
{"property": "capture of carriers at a defect's level", "host": "α-Al₂O₃", "formula": "Al2O3", "space_group": "R-3c", "defect": "Ga on a site of Al next to an interstitial H", "symbol": "Ga_Al–H_i", "level": "(0/-1)", "series": ["Capture at the levels of Ga_Al–H_i in α-Al₂O₃", "Capture at the (0/-1) level of Ga_Al in α-Al₂O₃, alone and with a neighbouring defect", "Capture at the (0/-1) level of H_i in α-Al₂O₃, alone and with a neighbouring defect"], "method": "Every value is calculated by DFT, and not measured, in our plane-wave PAW DFT code. Each is under its method's name: the screened hybrid HSE06; DD-r²SCAN, which is r²SCAN with a share of 1/ε∞ = 0.322 of unscreened exact exchange; the middle-range hybrid HISS; or plain r²SCAN, whose gap is too narrow. The cell has 190 sites, on r²SCAN's lattice, with one mean-value k-point and smooth cutoffs centred on 510 eV (HSE06 and HISS) and 540 eV (DD-r²SCAN and r²SCAN). Each charge's start came from a search of many sites, shapes and spins in r²SCAN and HSE06, on an earlier build. HSE06 relaxed those starts. To find two states that a downhill path joins, one charge's structure is then given the other charge and relaxed. Each method relaxed both states at those spins, and followed each along the line through the minima, with closed shells kept unpolarised. Lower electronic states were searched for at both minima's structures, and not at the other points. The points take a looser SCF tolerance than the default, which moved a test's energy by under 0.2 meV. Where the carrier leaves its orbital on the defect, the difference of the two curves is extended as a straight line. Levels have Kumagai and Oba's correction (Phys. Rev. B 89, 195205), and count from that method's own band edges. The ions beyond the cell are added, as a second vibration that a point charge displaces, to the relaxation energies, Huang–Rhys factors, light, barriers and cross-sections. Cross-sections follow Alkauskas, Yan and Van de Walle (Phys. Rev. B 90, 075202), on each method's anharmonic curves. All take HSE06's electron–phonon coupling with the bands within 26 meV of the edge, uncorrected for the cell's charge, and a point charge's Sommerfeld factor at HSE06's harmonic mean mass. That analysis is by our own code. There is no spin–orbit coupling, dispersion term, vibrational entropy or narrowing of the gap by vibrations.", "lab_check": {"result": "This kind missed most of the marks that were set before it was compared with measurements. Only its levels passed. The figures are HSE06's, mostly for Si, Ge and GaN, and no gate oxide or silicon nitride was checked.", "levels": "Passed in HSE06 and DD-r²SCAN, and missed in the other two. 55 of 57 were found, and missed by 0.13 eV on average (10% of the gap), and by up to 0.67. DD-r²SCAN's missed by 0.13, HISS's by 0.18 and r²SCAN's by 0.28. Differences within a host missed by 0.14 eV, which is 90% of their mean size, though those over 0.2 eV had the right sign in 93% of pairs. The only three in oxides (Ga₂O₃ and ZnO) were all about 0.4 eV too shallow (34 to 71% of their depth). HSE06's gaps of GaN and AlN are 8% too narrow, and the other hybrids' 5 to 16% too wide. Oxides' gaps may be further off.", "relaxation_energies": "Missed. 20 were too large by 0.17 eV on average (53% of the measured mean), as an offset and not a factor, and the other hybrids' were larger still. In GaN about 0.07 eV of that comes from how the measured ones are defined. Changes within a host were good to 28%, and those over 0.1 eV had the right sign in 96% of pairs. Ten phonon energies were 37% too low, largely as they leave out the ions beyond the cell.", "light": "Missed. All 16 energies were too low, by 0.45 eV on average (17%; DD-r²SCAN's missed by 12% and HISS's by 11%) and by up to 1.3 in ZnO, though changes over 0.2 eV within a host all had the right sign. Ten widths in GaN were within 11% on average, but their order was unreliable.", "cross_sections": "Missed badly. 30 of 44 got a value. The 16 that release under three times their relaxation energy were off by a median factor of 10, and by up to 10⁵. The other 14 were off by a median factor of about 6,000, and by up to 10¹⁰ or more, nearly all too low, as were all 7 at attractive centres.", "barriers": "Missed. The cross-sections' own had a value for only 11, which missed by 0.02 eV on average, or as much as their size. Of the 16 classical barriers on the curves, 8 were under 0.1 eV, and the rest were 0.12 to 2.3 eV. So a high barrier or a small cross-section here doesn't show that the real capture is slow."}, "known_error": "A random sample, of 69 levels of 25 defects, was repeated in HSE06 in a cell about twice as large, at one k-point. In gaps over 2 eV the levels moved by 0.3% of the gap on average, the relaxation energies by 1.5% of their mean and the barriers by 5% of theirs. In narrower gaps those were 1.3%, 7% and 27%, the last mostly in a few cases. Cross-sections typically moved under twofold, but at worst by over 10⁵ (in Ge). By the later, fuller set of those repeats, about one in nine distances between the minima, and one in seven Huang–Rhys factors, moved by 10% or more. Searching 26 crossings in all coordinates changed their barriers by about 20% of their mean, and lowered 5 by over 0.1 eV. In a small cell, VASP's HSE06 repeated 172 sums of the two relaxation energies to 0.3% of their mean in the wider gaps, and to 0.5% in the narrower. In one more it ended in another electronic state, and was 55% higher. A barrier that rests on an extended curve is rough. Searching 61 defects again, with three times the random moves, found a lower state at 7 of their 183 stable charges (4%).", "definitions": "Q is the mass-weighted distance along the straight line from the higher charge's minimum (x = 0) to the lower's (x = 1). A charge's relaxation energy is its energy at the other's structure above its own minimum. Its phonon energy is from the cell's curvature along Q about that minimum, and its Huang–Rhys factor counts the phonons in its relaxation. A barrier on the curves is the least classical energy at which the two states meet, with the carrier at its band's edge. Tunnelling or a crossing off the line can make a real activation energy far lower, and a repulsive centre's field adds to it. Marcus's is (released − λ)²/4λ, for the mean relaxation energy λ, where the two are within twofold. A capture is inverted if it releases more than the final charge's relaxation energy. Light's energies are vertical ones, between the level and that band's edge. They're given where they lie in the gap and both charges keep the carrier on the defect, and don't show that it glows. A width is at half height, for a Gaussian. It takes one vibration along the line for all those in the cell, and so is narrower than they would give wherever soft and stiff ones both take part. A cross-section is for direct capture by many phonons alone, into one final structure, and is the coefficient over √(3kT/m), with the density-of-states mass. It leaves out capture through excited or hydrogen-like states, other vibrations, Auger capture and light, so a real one can be far larger. The carrier is taken to be in its band, though many oxides trap holes by themselves. A host's atom between the sites, with an empty site beside it, has sometimes just swung aside by about 1 Å, with its bonds whole. A small v is a vacancy.", "notes_with_values_in_HSE06_unless_they_name_another_method": ["Some of these results are doubtful; see the notes after them."], "band_gap_eV": {"HSE06": 8.11, "DD-r²SCAN": 10.15, "HISS": 9.45, "r²SCAN": 7.15}, "level_above_valence_band_eV": {"HSE06": 4.53, "DD-r²SCAN": 5.69, "HISS": 5.2, "r²SCAN": 3.78}, "distance_between_the_minima_u½Å": {"HSE06": 2.89, "DD-r²SCAN": 3.06, "HISS": 3.09, "r²SCAN": 2.88}, "longest_move_of_an_atom_Å": {"HSE06": 0.27, "DD-r²SCAN": 0.29, "HISS": 0.29, "r²SCAN": 0.27}, "part_of_each_relaxation_energy_from_ions_beyond_the_cell_eV": 0.39, "states": [{"charge": 0, "net_spin_μB": 1, "structure_in_HSE06": "One Ga lies on a 6-fold site of Al, with 1 H at 1.86 Å and 6 O at 1.93 to 2.04 Å. One H lies between the sites, with 1 Ga at 1.86 Å, 1 Al at 1.95 Å and 6 O at 2.02 to 2.07 Å. Those two atoms are 1.86 Å apart.", "relaxation_energy_eV": {"HSE06": 2.1, "DD-r²SCAN": 2.35, "HISS": 2.36, "r²SCAN": 2.0}, "phonon_energy_meV": {"HSE06": 42, "DD-r²SCAN": 42, "HISS": 42, "r²SCAN": 41}, "Huang_Rhys_factor": {"HSE06": 44.0, "DD-r²SCAN": 50.0, "HISS": 50.0, "r²SCAN": 42.0}}, {"charge": -1, "net_spin_μB": 0, "structure_in_HSE06": "One Ga lies 0.32 Å from a 6-fold site of Al, with 1 H at 1.58 Å and 6 O at 1.95 to 2.22 Å. One H lies between the sites, with 1 Ga at 1.58 Å, 1 Al at 1.75 Å and 3 O at 2.11 Å. Those two atoms are 1.58 Å apart.", "relaxation_energy_eV": {"HSE06": 2.27, "DD-r²SCAN": 2.48, "HISS": 2.5, "r²SCAN": 2.22}, "phonon_energy_meV": {"HSE06": 46, "DD-r²SCAN": 46, "HISS": 45, "r²SCAN": 45}, "Huang_Rhys_factor": {"HSE06": 45.0, "DD-r²SCAN": 49.0, "HISS": 50.0, "r²SCAN": 44.0}}], "electron_capture": {"reaction": "Ga_Al–H_i(0) + e⁻ → Ga_Al–H_i(-1)", "centre": "neutral", "energy_released_eV": {"HSE06": 3.58, "DD-r²SCAN": 4.46, "HISS": 4.24, "r²SCAN": 3.37}, "Marcus's_barrier_eV": {"HSE06": 0.22, "DD-r²SCAN": 0.43, "HISS": 0.34, "r²SCAN": 0.19}, "emitted_light_eV": {"HSE06": 1.31, "DD-r²SCAN": 1.98, "HISS": 1.74, "r²SCAN": 1.15}, "its_width_at_0_K_eV": {"HSE06": 0.81, "DD-r²SCAN": 0.83, "HISS": 0.84, "r²SCAN": 0.79}, "absorbed_light_that_frees_the_carrier_eV": {"HSE06": 5.68, "DD-r²SCAN": 6.81, "HISS": 6.6, "r²SCAN": 5.37}, "direct_multiphonon_cross_section_at_300_K_cm²": {"HSE06": 6.6e-16, "DD-r²SCAN": 4.3e-18, "HISS": 4.3e-17, "r²SCAN": 1.7e-15}, "its_range_among_the_hybrids_in_decades": 2.2, "in_HSE06": {"coupling_eV_per_u½Å": 0.11, "coupling_taken_at": "Ga_Al–H_i(-1)", "Sommerfeld_factor_at_300_K": 1.0, "coefficient_at_300_K_cm³_per_s": 1.3e-08, "cross_section_cm²": {"150 K": 3.9e-16, "450 K": 1.3e-15}, "its_activation_energy_near_300_K_eV": 0.04}}, "hole_capture": {"reaction": "Ga_Al–H_i(-1) + h⁺ → Ga_Al–H_i(0)", "centre": "attractive", "energy_released_eV": {"HSE06": 4.53, "DD-r²SCAN": 5.69, "HISS": 5.2, "r²SCAN": 3.78}, "Marcus's_barrier_eV": {"HSE06": 0.63, "DD-r²SCAN": 1.11, "HISS": 0.79, "r²SCAN": 0.33}, "emitted_light_eV": {"HSE06": 2.43, "DD-r²SCAN": 3.34, "HISS": 2.85, "r²SCAN": 1.78}, "its_width_at_0_K_eV": {"HSE06": 0.76, "DD-r²SCAN": 0.8, "HISS": 0.8, "r²SCAN": 0.73}, "absorbed_light_that_frees_the_carrier_eV": {"HSE06": 6.8, "DD-r²SCAN": 8.17, "HISS": 7.71, "r²SCAN": 6.0}, "doubts_on_the_cross_section": "An attractive centre often captures much faster through its hydrogen-like states.", "direct_multiphonon_cross_section_at_300_K_cm²": {"HSE06": 5.9e-22, "DD-r²SCAN": "under 1e-24", "HISS": 1.1e-23, "r²SCAN": 5.6e-19}, "in_HSE06": {"coupling_eV_per_u½Å": 0.0099, "coupling_taken_at": "Ga_Al–H_i(0)", "Sommerfeld_factor_at_300_K": 15.0, "coefficient_at_300_K_cm³_per_s": 4.7e-15, "cross_section_cm²": {"150 K": 2.2e-22, "450 K": 3.1e-21}, "its_activation_energy_near_300_K_eV": 0.08}}, "agreement_between_methods": {"the_level_lies": {"in the gap's upper half": "HSE06, DD-r²SCAN, HISS and r²SCAN"}, "the_lower_barrier_on_the_curves_is": {"the electron's": "HSE06, DD-r²SCAN, HISS and r²SCAN"}, "the_electron's_capture_is": {"inverted": "HSE06, DD-r²SCAN, HISS and r²SCAN"}, "the_hole's_capture_is": {"inverted": "HSE06, DD-r²SCAN, HISS and r²SCAN"}, "range_of_λ_among_the_hybrids_as_percent_of_its_mean": 10}, "atoms_in_HSE06": {"orbital_that_takes_the_carrier": "By Löwdin's projections at x = 0.5 and one k-point, which can make like atoms differ, it has 46% on H1 (mostly s), 8% on Ga1 (mostly p), 7% on O3 (mostly p), 7% on O2 (mostly p), 7% on O1 (mostly p) and 5% on O4 (mostly p), and 1% on the half of the atoms that is furthest from the defect.", "bonds_and_near_distances_that_change_most_Å_from_0_to_-1": ["Ga1–H1 1.862 → 1.582", "Al1–H1 1.955 → 1.750", "O7–Ga1 2.044 → 2.221", "O9–Ga1 2.044 → 2.221", "O8–Ga1 2.044 → 2.221", "O10–Al1 1.958 → 2.094"], "columns": "atom | place at x = 0, in Å from the defect's middle | move to x = 1, in Å | moments at x = 0 and 1, in μB | Bader charges likewise", "nearest_atoms": ["Ga1 | 0.00 0.00 -0.93 | 0.00 0.00 0.27 | 0.08 0.00 | 2.01 1.92", "H1 | 0.00 0.00 0.93 | 0.00 0.00 -0.01 | 0.40 0.00 | -0.05 -0.60", "O1 | -0.79 1.58 -0.15 | -0.06 0.10 -0.03 | 0.07 0.00 | -1.61 -1.64", "O2 | 1.76 -0.11 -0.15 | 0.12 0.00 -0.03 | 0.07 0.00 | -1.61 -1.64", "O3 | -0.98 -1.47 -0.15 | -0.06 -0.10 -0.03 | 0.07 0.00 | -1.61 -1.64", "Al1 | 0.00 0.00 2.89 | 0.00 0.00 -0.22 | 0.05 0.00 | 2.58 2.58", "O4 | 0.93 1.41 2.04 | 0.04 0.07 0.02 | 0.06 0.00 | -1.71 -1.73", "O5 | 0.75 -1.51 2.04 | 0.04 -0.07 0.02 | 0.06 0.00 | -1.71 -1.73", "O6 | -1.69 0.11 2.04 | -0.09 0.00 0.02 | 0.06 0.00 | -1.71 -1.73", "O7 | 0.76 -1.28 -2.34 | -0.01 -0.01 0.02 | 0.00 0.00 | -1.65 -1.67", "O8 | -1.48 -0.02 -2.34 | 0.00 0.01 0.02 | 0.00 0.00 | -1.65 -1.67", "O9 | 0.73 1.29 -2.34 | 0.01 0.00 0.02 | 0.00 0.00 | -1.65 -1.67", "O10 | -0.73 1.26 4.19 | 0.00 0.01 -0.03 | 0.00 0.00 | -1.73 -1.72"]}, "curves_in_HSE06": {"columns": "x | Q in u½Å | the cell's energy in eV above its own minimum, of Ga_Al–H_i(0) | of Ga_Al–H_i(-1). Brackets mark a point that the curve leaves out, as one charge's electrons are changing their state there or before it, and a dash one that wasn't obtained.", "points": ["-1.19 | -3.43 | 2.605 | (7.201)", "-0.88 | -2.53 | 1.405 | (5.689)", "-0.58 | -1.67 | 0.605 | 4.288", "-0.28 | -0.82 | 0.143 | 2.976", "0.00 | 0.00 | 0.000 | 1.872", "0.25 | 0.72 | 0.109 | 1.081", "0.50 | 1.45 | 0.433 | 0.493", "0.75 | 2.17 | 0.968 | 0.126", "1.00 | 2.89 | 1.709 | 0.000", "1.26 | 3.65 | 2.712 | 0.151", "1.52 | 4.41 | 3.914 | 0.615", "1.78 | 5.15 | 5.297 | 1.418", "2.04 | 5.90 | (6.837) | 2.622"]}, "host_crystal": {"primitive_cell_Å": ["-4.7596 0.0000 0.0000", "2.3798 -4.1219 0.0000", "-2.3798 1.3740 4.3321"], "supercell_matrix": [[-2, -3, -1], [0, 2, -1], [3, 0, -1]], "nearest_image_Å": 12.7, "means_over_directions_in_r²SCAN": {"optical_permittivity": 3.1, "static_permittivity": 10.1, "mean_longitudinal_optical_phonon_meV": 108}, "masses_of_one_band_and_valley_in_HSE06": {"electron": {"density_of_states": 0.38, "harmonic_mean": 0.38}, "hole": {"density_of_states": 2.1, "harmonic_mean": 0.9}}}, "notes_on_the_results": {"notes_with_values_in_HSE06_unless_they_name_another_method": ["Ga_Al–H_i(0) is never the lowest charge (a negative U), by at least 0.80 eV: +1 and -1 are equal at 5.33 eV from the valence band's edge."]}, "run_times": ["HSE06 relaxation and search for lower electronic states in our DFT code, 3 runs (191 atoms): 20 to 29 s each on one H100.", "HSE06 in our DFT code: both charges' relaxations, the points of both curves, and the searches for lower electronic states (191 atoms): 140 s on one H100.", "HSE06 relaxation of the perfect supercell, and band edges in the primitive cell, in our DFT code (190 atoms): 22 s on one H200.", "HSE06 electron–phonon couplings with the band edges in our DFT code (191 atoms): 105 s on one H100.", "DD-r²SCAN in our DFT code: both charges' relaxations, the points of both curves, and the searches for lower electronic states (191 atoms): 180 s on one H100.", "DD-r²SCAN relaxation of the perfect supercell, and band edges in the primitive cell, in our DFT code (190 atoms): 14 s on one H200.", "HISS in our DFT code: both charges' relaxations, the points of both curves, and the searches for lower electronic states (191 atoms): 184 s on one H100.", "HISS relaxation of the perfect supercell, and band edges in the primitive cell, in our DFT code (190 atoms): 28 s on one H200.", "r²SCAN in our DFT code: both charges' relaxations, the points of both curves, and the searches for lower electronic states (191 atoms): 613 s on 32 vCPUs (AMD EPYC 9755).", "r²SCAN relaxation of the perfect supercell, and band edges in the primitive cell, in our DFT code (190 atoms): 12 s on 32 vCPUs (AMD EPYC)."]}